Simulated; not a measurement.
{"formula": "KLaSiSe4", "space_group": "P2_1", "property": "spin–orbit splittings at the band edges", "method": {"name": "r²SCAN with spin–orbit coupling", "program": "dft", "known_error": "In our tests on 11 semiconductors with no atom heavier than tellurium, r²SCAN's split-off energies were typically 5% under the measured ones (in Carrier and Wei, arXiv:cond-mat/0403409), while its gaps are usually too narrow, and its spin splittings have had only one test against measurement (Sakano et al., arXiv:1205.3005)."}, "notes": ["The bands, and so the gap, were made self-consistent with spin–orbit coupling, with no atom moved.", "Coordinates of k are in the reciprocal axes of the conventional cell.", "The remaining notes are on the crystal's structure and ground state.", "The gap in r²SCAN+rVV10 is typically 20 to 30% too narrow, by our tests."], "structure": {"cell": {"a": 6.812, "b": 6.967, "c": 8.915, "beta": 107.93}, "sites": [["K", "2a", 0.2325, 0, 0.4342], ["La", "2a", 0.2688, 0.0103, 0.947], ["Si", "2a", 0.2877, 0.4829, 0.1892], ["Se", "2a", 0.0922, 0.4814, 0.3506], ["Se", "2a", 0.099, 0.449, 0.9305], ["Se", "2a", 0.4769, 0.7411, 0.7611], ["Se", "2a", 0.4883, 0.75, 0.2269]], "relaxed_in": "r²SCAN+rVV10", "starting_structure": "a calculated one from the Materials Project"}, "values": {"r²SCAN_gap_without_the_coupling_eV": 2.57, "r²SCAN_gap_with_the_coupling_eV": 2.52, "valence_top_at": "near k = (0.04, 0, 0)", "conduction_bottom_at": "near k = (0.44, 0, −0.17)", "valence_spin_splitting_meV": 9, "valence_spin_splitting_coefficient_α_eV_Å": 0.12, "conduction_spin_splitting_meV": 3}, "ground_state": {"method": "r²SCAN+rVV10", "program": "dft", "energy_above_hull_meV_per_atom": 0, "magnetic_order": "none"}, "notes_on_the_results": {"notes": ["Without the coupling, neither edge is a threefold level that lies clear of the other bands, so no split-off energy is given.", "Spins at the valence edge: the band's two branches lie 8.7 meV apart. The edge lies 0.040 Å⁻¹ from Γ, where time reversal makes them meet, and under 1 meV higher than the band there. Near Γ they part by 2αk, with a linear coefficient α of 0.12 eV Å roughly along [1 0 0] and next to nothing across it. The spins keep mostly to one axis, along [2 0 3]. Their component along it makes up 99% of their squared length, with each direction of k weighted by its splitting squared. Rashba's pattern makes up 55% of the spins' squared length, with the same weights.", "Spins at the conduction edge: the band's two branches lie 2.8 meV apart. The edge lies 0.153 Å⁻¹ from the zone-boundary point k = (0.5, 0, 0), where time reversal makes them meet, and 9.7 meV lower than the band there. That is more than the splitting, so the edge has been moved by something else, and no linear coefficient describes it."]}, "run_times": {"this_property": ["r²SCAN single point, 2 runs (14 atoms): 18 s (24 k-points) and 44 s (96 k-points) on 4 vCPUs (AMD EPYC).", "r²SCAN single point with band energies, 3 runs (14 atoms, 24 k-points): from 13 s (bands at 37 k-points) to 28 s (bands at 85 k-points) on 16 vCPUs (AMD EPYC), summing to 64 s.", "r²SCAN+SOC single point with band energies (14 atoms, 24 k-points, with a search for the band edges over many further k-points): 2.5 min on 16 vCPUs (AMD EPYC).", "Together these used 61 vCPU-minutes."]}}